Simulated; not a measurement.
{"formula": "Ga2TeSeS", "space_group": "Cc", "property": "Bader charges", "method": {"name": "r²SCAN+rVV10, with Bader's analysis of the density", "program": "our DFT code", "known_error": "In our tests on over 100 crystals, our DFT code's and VASP's mean charges of an element differed by 0.01 e in the median, and by about 0.3 e at most, in perchlorates, where our DFT code's match a calculation with all the electrons."}, "notes": ["Sites are numbered by element in the order of the structure's list, and are given only where an element's atoms differ by 0.05 e or more.", "A Bader charge is not an oxidation state: in a salt it's usually smaller, and in an alloy it also counts how the atoms share the space.", "Our own script averages the atoms' charges, and gives any maximum of the density on a bond between two like atoms of a non-metal or metalloid to those atoms.", "The values leave out spin–orbit coupling.", "The remaining notes are on the crystal's structure and ground state.", "Without spin–orbit coupling, a narrow gap in r²SCAN+rVV10 of a compound of Sb, Te, Hg or Tl can be too wide as well as too narrow."], "structure": {"cell": {"a": 11.763, "b": 6.815, "c": 7.263, "beta": 119.81}, "sites": [["Ga", "4a", 0, 0.0786, 0], ["Ga", "4a", 0.1585, 0.4209, 0.4752], ["Te", "4a", 0.2207, 0.0904, 0.6556], ["Se", "4a", 0.366, 0.3959, 0.1117], ["S", "4a", 0.0358, 0.4128, 0.103]], "relaxed_in": "r²SCAN+rVV10", "starting_structure": "a calculated one from the Open Quantum Materials Database"}, "values": {"mean_charges_e": {"Ga": 1.02, "Te": -0.42, "Se": -0.73, "S": -0.9}, "charges_of_unlike_sites_e": {"Ga1": 0.99, "Ga2": 1.05}, "mean_basin_volumes_Å3": {"Ga": 14.9, "Te": 38.1, "Se": 30.3, "S": 28.1}}, "ground_state": {"method": "r²SCAN+rVV10", "program": "our DFT code", "energy_above_hull_meV_per_atom": 62, "magnetic_order": "none"}, "run_times": {"this_property": ["Our DFT code, r²SCAN+rVV10 single point with Bader charges (10 atoms, 160 k-points): 23 s on 16 vCPUs (Intel Xeon)."]}}